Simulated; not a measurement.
{"formula": "TbCuSb2", "space_group": "P4/nmm", "property": "phonon-limited electrical resistivity", "method": {"name": "Harmonic phonons and their coupling to the electrons by linear response in r²SCAN, without spin–orbit coupling, and then the Boltzmann equation, whose result our own script scales to the converged plasma energy", "program": "our DFT code", "known_error": "In our tests it gave 0.35 to 1.6 times the measured resistivities of 37 compounds, and typically 0.85 times, but no crystal in those tests has 4f moments."}, "notes": ["The mesh of phonons stands for a supercell 12 Å wide. The electrons' smearing of 0.4 eV, with which the phonons were calculated, can hide a weak charge-density wave. For the sums over the Fermi surface, the phonons and their coupling were interpolated onto a much denser mesh.", "The resistivity that is given without an axis is the inverse of the conductivity's mean over directions, the mean free path is a mean too, and the plasma energy a root mean square.", "The 4f moments of Tb, which would scatter the carriers too, are left out.", "In our tests on 20 superconductors, λ in r²SCAN was typically 1.5 times the value inferred from experiment.", "The remaining notes are on the crystal's structure and ground state.", "Tb is calculated as trivalent, with its 4f electrons held in the core, so their moment and levels are left out. Its PAW file is pslibrary's, regenerated with an added f projector that was set by agreement with VASP.", "The ground state's values with spin–orbit coupling are our DFT code's without it, plus the changes that VASP finds in r²SCAN, since our DFT code can't add it with our PAW files that hold 4f electrons in the core."], "caution": "Some of these results are doubtful; see the notes after them.", "values": {"resistivity_300K_microohm_cm": 20, "resistivity_by_axis_300K_microohm_cm": {"a": 14, "c": 100}, "resistivity_rise_300K_percent_per_K": 0.35, "resistivity_77K_microohm_cm": 4.0, "resistivity_of_8nm_wire_along_best_of_three_axes_300K_microohm_cm": 35, "current_weighted_mean_free_path_300K_nm": 9.7, "drude_lifetime_300K_fs": 9.2, "electronic_thermal_conductivity_by_wiedemann_franz_300K_W_per_m_K": 36, "plasma_energy_eV": 5.1, "plasma_energy_by_axis_eV": {"a": 6.1, "c": 2.2}, "root_mean_square_fermi_speed_1e6_m_per_s": 0.87, "states_of_both_spins_at_fermi_level_per_eV_per_atom": 0.31, "electron_phonon_coupling_lambda": 0.42, "transport_electron_phonon_coupling": 0.48, "phonon_energy_below_which_half_of_the_transport_coupling_lies_meV": 12, "phonon_energy_below_which_half_of_the_resistivity_at_77K_lies_meV": 11}, "structure": {"origin_choice": 2, "cell": {"a": 4.26, "c": 10.07}, "sites": [["Tb", "2c", 0.25, 0.25, 0.2516], ["Cu", "2a", 0.75, 0.25, 0], ["Sb", "2b", 0.75, 0.25, 0.5], ["Sb", "2c", 0.25, 0.25, 0.8427]], "relaxed_in": "r²SCAN", "starting_structure": "a calculated one from the Materials Project"}, "ground_state": {"method": "r²SCAN", "program": "our DFT code", "energy_above_hull_meV_per_atom": 0, "magnetic_order_without_4f_moments": "none"}, "notes_on_the_results": {"notes": ["In μΩ cm, the resistivity is 1207 times the transport coupling, λ_tr, over the square of the plasma energy in eV, times 0.98 for how fully 300 K excites the phonons, and times 0.94 for the rest: the current favours the states that scatter least, and the bands change within kT of the Fermi level. The rise with temperature and the value at 77 K are by Ziman's formula, which at 77 K lay 10 to 80% above the full Boltzmann equation in our tests.", "The wire is a square one along a, the best of three directions at right angles, whose walls scatter every electron diffusely. Wires in other directions may differ: in our two tests on cubic metals, they gave up to 7% more in NiAl, and about twice as much in ReO₃.", "The mean free path isn't scaled to the converged plasma energy, and its convergence with the mesh for the Fermi surface wasn't checked. With an eighth of the points on the mesh for the Fermi surface, the resistivity comes out within 1%, and the wire's differs by under 1%. The full mesh's density of states is within 3% of the converged one. The phonons' own mesh wasn't refined. At q = (0, 0, 0.5), q = (0.5, 0, 0.5) and q = (0.5, 0.5, 0.5) in the reciprocal axes of the cell that is given, where a distortion would double the primitive cell, the phonons are merely interpolated, so an instability there could be missed."]}, "run_times": {"this_property": ["Our DFT code, r²SCAN single point, 2 runs (8 atoms): 5 s (64 k-points) and 15 s (486 k-points) on 4 vCPUs (Intel Xeon).", "Our DFT code, r²SCAN relaxation (8 atoms, 216 k-points, 2 steps): 12 s on 4 vCPUs (Intel Xeon).", "Our DFT code, r²SCAN DFPT electron–phonon coupling with its ground state, Boltzmann resistivity and Eliashberg equations (8 atoms, 216 k-points, 8-point q-mesh, 4,096-point fine k- and q-mesh): 33 min on 60 vCPUs (Intel Xeon).", "Together these used 33 vCPU-hours."]}}